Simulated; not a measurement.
{"step": "Al(acac)(CH3)2* → Al(acac)(CH3)* + CH3*", "abbreviations": {"acac": "acetylacetonate, C5H7O2"}, "face": "Ru(10-11)", "about": "Part of a network of reactions for the thermal atomic layer deposition of Ru on itself. The slab was cut from the crystal at rev-vdW-DF2's lattice (a = 2.711, c = 4.276 Å), and is 6.5 Å thick, with its lowest 50% of atoms held. In rev-vdW-DF2 its surface energy is 10% above that of the lowest face that was tried, (0001). In rev-vdW-DF2's tests of this slab with Cl, CO and an adatom, a finer k-mesh than the energies' moved an energy of adsorption by up to 0.02 eV (1.0%), a wider cell (where the site was the same) by 0.008 eV (0.4%), and more held layers by 0.09 eV (4.8%), where the percentages are of those energies' mean size.", "method": "Plane-wave PAW DFT in our DFT code. rev-vdW-DF2 made the structures and vibrations, from starts that learned potentials proposed, and r²SCAN+rVV10, optB88-vdW and RPBE are single points on those structures. optB88-vdW is close kin to rev-vdW-DF2, so their agreement shows little, and RPBE has no dispersion, so it binds large fragments too weakly. A star marks what is adsorbed. Each fragment is alone in its cell on a clean face, where a film that grows is crowded and rough. Energies are electronic, with no zero-point energy unless they say so. The slab is Ru96, with its lowest 48 atoms held, in a cell of 1.59 nm² by 25 Å, with a dipole correction. Its k-mesh is 2×2 shifted for structures and 2×2 shifted for energies, which are extrapolated from a Gaussian smearing of 0.2 eV. Each energy had a search for lower electronic states. rev-vdW-DF2's also tested for a magnet, and the other methods have spin only where it found one. Wavenumbers are with the slab held still, so by the reduced mass the stretch of a bond to one of its atoms is too low, by up to about half where that atom is much the lighter. Reactants and products are each at their lowest found, and apart, from runs that aren't among those timed here. Free molecules and solids were relaxed in rev-vdW-DF2 too, in cells and meshes of their own, and each method has one cutoff for them and the slab. Atoms count as bonded within 1.22 times the sum of their covalent radii plus 0.1 Å, and hollows of different stacking aren't told apart.", "search": "The learned potential PET-MAD began 18 scans and 40 guesses with the bonds half made, and refined the lowest, which it also tried at 24 other places. Another learned potential climbed from 32 copies of the lowest tops. DFT tried 4 of the lowest paths, and a lower one may exist. Moves between sites and conformers are taken to be faster than the step. One calculator jumped between all these structures, which is the likely cause of any warning on its trajectory's energy.", "known_errors": ["Against 15 barriers of small molecules on Ru, Rh, Ir and NiAl, derived from measurements (three are those of functionals that match molecular beams, one of them RPBE), the mean absolute error was 0.41 eV (46% of the mean size) in rev-vdW-DF2, 0.50 (55%) in r²SCAN+rVV10, 0.35 (39%) in optB88-vdW and 0.16 (18%) in RPBE. On average rev-vdW-DF2 put the 7 from the gas 0.56 eV (77%) too low, the 5 splittings on the surface 0.29 eV (31%) too low and the 3 recombinations 0.28 eV (22%) too high. In rev-vdW-DF2, 29 differences between them of over 0.2 eV (0.87 on average) were 58% off, and 86% had the right sign. So rev-vdW-DF2 missed our pass mark (0.2 eV and 25%, with differences under 50% off and 85% right in sign). RPBE met it. Trends between faces are barely tested. No measured case had a halogen, a precursor or a large ligand, or was on Mo or a silicide.", "In all 26 whole reactions that were checked against tabulated enthalpies (of metal halides, carbonyls and RuO₄), all four methods put the way from the gaseous precursor to the film too far uphill, by a mean 1.6 to 1.9 eV a molecule (47% to 57% of the mean size). Their spread doesn't show this error, and how it's shared among the steps is unknown.", "A random 162 steps were searched again on PET-MAD alone, about three times as hard and from another seed. In rev-vdW-DF2 its top was over 0.1 eV lower (about 14% of a typical barrier) in 24, and that much higher in 11. Only 10 of the lower ones were converged saddles that lead to the products, and those were at most 0.5 eV lower.", "As a test of the program alone, VASP made r²SCAN+rVV10 single points on the same structures for 1099 steps of smaller fragments without spin. Its barriers differed from our DFT code's by a mean 0.004 eV (0.6% of their mean size), and by at most 0.03."], "outcome": "The top is a saddle that was converged on DFT's forces, with a negative curvature along its mode. DFT relaxations from its two sides gave the structures before and after it. Those could stop at 0.05 eV/Å, so either may be a shelf and no true minimum.", "top_above_the_reactants_eV": {"rev-vdW-DF2": 0.11, "r²SCAN+rVV10": 0.11, "optB88-vdW": 0.11, "RPBE": 0.11, "range": "0.00 eV, 0% of their mean size (0.00 eV without RPBE)"}, "top_above_the_free_molecule_eV": {"rev-vdW-DF2": -2.95, "r²SCAN+rVV10": -3.49, "optB88-vdW": -2.79, "RPBE": -0.3, "range": "3.19 eV, 134% of their mean size (0.70 eV without RPBE)", "signs": "agree"}, "reaction_energy_eV": {"rev-vdW-DF2": -0.61, "r²SCAN+rVV10": -0.62, "optB88-vdW": -0.57, "RPBE": -0.65, "range": "0.08 eV, 13% of their mean size (0.05 eV without RPBE)", "signs": "agree"}, "rates": {"about": "By transition-state theory, at kT/h over the highest in free energy of the top and the two sides, with no tunnelling, diffusion or count of equivalent paths. Where two fragments meet, a constant is per site, and is to be multiplied by both coverages. The adsorbate's atoms vibrate harmonically on a rigid slab, with imaginary modes and those under 50 cm⁻¹ raised to that, which understates the entropy of what is loosely bound.", "°C": [200, 300, 400], "forward": {"rev-vdW-DF2_zero_point_change_to_the_top_eV": -0.03, "rev-vdW-DF2_prefactor_over_the_top_at_300_°C_per_s": "4.0e+12", "log10_rate_constant_per_s": {"rev-vdW-DF2": [11.8, 12.0, 12.1], "r²SCAN+rVV10": [11.8, 12.0, 12.1], "optB88-vdW": [11.8, 11.9, 12.1], "RPBE": [11.8, 11.9, 12.1], "range": [0.0, 0.1, 0.0], "range_without_RPBE": [0.0, 0.1, 0.0]}}, "backward": {"rev-vdW-DF2_zero_point_change_to_the_top_eV": 0.01, "rev-vdW-DF2_prefactor_over_the_top_at_300_°C_per_s": "2.4e+12", "log10_rate_constant_per_s": {"rev-vdW-DF2": [4.7, 6.0, 7.0], "r²SCAN+rVV10": [4.5, 5.9, 6.9], "optB88-vdW": [5.0, 6.3, 7.2], "RPBE": [4.2, 5.7, 6.6], "range": [0.8, 0.6, 0.6], "range_without_RPBE": [0.5, 0.4, 0.3]}}, "from_the_gas": {"about": "Of an ideal gas that is trapped at every collision, and then either leaves or takes this step, on 15 sites a nm².", "collisions_per_site_and_s_at_10_Pa": [6500.0, 5900.0, 5400.0], "log10_chance_per_collision": {"rev-vdW-DF2": [0.0, 0.0, 0.0], "r²SCAN+rVV10": [0.0, 0.0, 0.0], "optB88-vdW": [0.0, 0.0, 0.0], "RPBE": [-4.7, -5.4, -5.8], "range": [4.7, 5.4, 5.8], "range_without_RPBE": [0.0, 0.0, 0.0]}}}, "in_rev-vdW-DF2": {"apart": {"Al(acac)(CH3)2*": "Al to 3 Ru; C to 2 Ru (×2); H to 1 Ru; C to 1 Ru (×2); O to 1 Ru (×2)", "Al(acac)(CH3)*": "Al to 3 Ru; C to 1 Ru (×2); O to 1 Ru (×2); C to 2 Ru", "CH3*": "C to 3 Ru"}, "along_the_path": {"before": {"eV_against_the_top_on_the_structures_mesh": -0.1, "parting_Al1–C6_Å": 2.49, "bonded": "Al to 3 Ru; C to 2 Ru (×2); H to 1 Ru; C to 1 Ru (×2); O to 1 Ru (×2)"}, "top": {"eV_against_the_top_on_the_structures_mesh": 0.0, "parting_Al1–C6_Å": 2.75, "bonded": "Al to 3 Ru; C to 2 Ru (×2); H to 1 Ru; C to 1 Ru (×2); O to 1 Ru (×2)"}, "after": {"eV_against_the_top_on_the_structures_mesh": -0.25, "parting_Al1–C6_Å": 2.94, "bonded": "Al to 3 Ru; C to 2 Ru (×2); H to 1 Ru; C to 1 Ru (×2); O to 1 Ru (×2)"}}, "at_the_top": {"bonds_to_the_slab_Å": {"Al1–Ru(s)": [2.55, 2.86, 3.03], "C6–Ru(s)": [2.2, 2.35], "H7–Ru(s)": [1.92], "C14–Ru(s)": [2.14], "O15–Ru(s)": [2.14], "C16–Ru(s)": [2.38, 2.44], "C18–Ru(s)": [2.12], "O23–Ru(s)": [2.15]}, "own_bonds_Å": {"Al1–C2": 1.97, "C6–H7": 1.17, "C10–C14": 1.51, "Al1–O15": 1.85, "C14–O15": 1.4, "C14–C16": 1.47, "C16–C18": 1.46, "C18–C19": 1.51, "Al1–O23": 1.83, "C18–O23": 1.4}, "bader_charge_e": -0.4, "bader_charges_e": {"Al1": 2.29, "C2": -0.69, "C6": -0.37, "C10": 0.03, "C14": 0.39, "O15": -1.23, "C16": -0.16, "C18": 0.4, "C19": 0.03, "O23": -1.24}, "work_function_eV": {"clean": 5.2, "with_it": 4.54}, "d_band_centre_of_the_bonded_atoms_when_clean_eV": -1.37, "largest_move_of_a_slab_atom_Å": 0.15, "wavenumbers_cm-1": "80i 71 80 107 122 125 158 159 176 191 215 236 239 248 255 284 297 308 360 381 401 403 479 515 552 571 606 624 647 667 680 728 783 821 867 936 982 991 1006 1047 1138 1170 1178 1180 1205 1314 1342 1344 1355 1399 1403 1408 1409 1420 1421 1460 2266 2685 2883 2896 2922 2927 2932 2959 2994 3003 3021 3024 3062", "structure_Å": "Al1 0.00 0.00 2.20; C2 0.29 -0.44 4.10; H3 0.55 -1.50 4.24; H4 1.08 0.17 4.57; H5 -0.64 -0.25 4.66; C6 2.68 -0.28 1.68; H7 3.18 0.77 1.84; H8 3.54 -1.00 1.66; H9 2.28 -0.39 2.71; C10 -0.68 3.83 3.00; H11 0.26 4.33 2.68; H12 -0.51 3.41 4.01; H13 -1.48 4.58 3.06; C14 -1.02 2.72 2.04; O15 0.05 1.83 1.89; C16 -2.38 2.17 2.09; H17 -3.10 2.81 2.61; C18 -2.78 0.76 2.03; C19 -3.88 0.27 2.94; H20 -4.28 -0.69 2.56; H21 -3.47 0.08 3.95; H22 -4.70 0.99 3.01; O23 -1.78 -0.20 1.86; Ru(s) -1.44 -0.36 -0.25; Ru(s) 0.34 1.77 -0.23; Ru(s) 1.23 -0.79 0.11; Ru(s) 2.98 1.35 0.02; Ru(s) -1.68 3.45 0.14; Ru(s) -3.44 1.38 0.11"}}, "notes": ["Whatever has over nine atoms other than H is in a wider cell than the rest. Each energy is taken against its own cell's clean slab.", "No barrier was sought between the gas and its adsorbed state."], "run_times": ["a search for a fragment's poses with the learned potential PET-MAD (119 atoms): 1,028 s on 16 vCPUs (AMD EPYC).", "a search for a step's saddles with the learned potential PET-MAD (119 atoms): 1,832 s on 16 vCPUs (AMD EPYC).", "rev-vdW-DF2 search for a saddle and its ends in our DFT code, with the learned potential PET-MAD choosing the steps, 2 runs (119 atoms): 868 to 8,473 s each on 16 vCPUs (AMD EPYC, Intel Xeon).", "rev-vdW-DF2 relaxation of a slab in our DFT code (96 atoms): 107 s on 16 vCPUs (Intel Xeon).", "rev-vdW-DF2 single point on a slab in our DFT code, with a search for lower electronic states, 3 runs (96 to 119 atoms): 45 to 853 s each on 16 vCPUs (AMD EPYC, Intel Xeon).", "r²SCAN+rVV10 single point on a slab in our DFT code, with a search for lower electronic states, 2 runs (96 to 119 atoms): 422 to 965 s each on 16 vCPUs (Intel Xeon).", "optB88-vdW single point on a slab in our DFT code, with a search for lower electronic states, 2 runs (96 to 119 atoms): 58 to 75 s each on 16 vCPUs (AMD EPYC, Intel Xeon).", "RPBE single point on a slab in our DFT code, with a search for lower electronic states, 2 runs (96 to 119 atoms): 39 to 56 s each on 16 vCPUs (AMD EPYC).", "searches for saddles and their ends with a learned potential, and not DFT (119 atoms): 10 s on one shared H100.", "rev-vdW-DF2 force constants of an adsorbate by finite differences in our DFT code, 4 runs (119 atoms): 994 to 4,185 s each on 16 vCPUs (AMD EPYC, Intel Xeon)."]}